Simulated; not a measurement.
{"formula": "C5H12ClN", "space_group": "P2_1/c", "property": "band gap", "method": {"name": "HSE06, without phonons or spin–orbit coupling, but for the values that name the coupling", "program": "dft", "known_error": "In our tests on crystals of molecules or rare-gas atoms, HSE06's gap was 2 to 4.6 eV narrower than our G₀W₀'s and 3.8 narrower than one measured band gap, though 0.3 above one edge of absorption."}, "notes": ["Coordinates of k are in the reciprocal axes of the conventional cell."], "values": {"band_gap_eV": 5.93, "gap_type": "direct", "valence_top_at": "zone-boundary point k = (0.5, 0.5, 0)", "conduction_bottom_at": "zone-boundary point k = (0.5, 0.5, 0)", "least_direct_gap_eV": 5.93, "band_gap_with_spin_orbit_eV": 5.93}, "structure": {"cell": {"a": 13.556, "b": 5.845, "c": 8.433, "beta": 98.5}, "sites": [["C", "4e", 0.0795, 0.1128, 0.328], ["C", "4e", 0.165, 0.0916, 0.2351], ["C", "4e", 0.164, 0.621, 0.6361], ["C", "4e", 0.2345, 0.2445, 0.7435], ["C", "4e", 0.3235, 0.2423, 0.6591], ["H", "4e", 0.0081, 0.1084, 0.248], ["H", "4e", 0.0786, -0.0314, 0.4106], ["H", "4e", 0.0834, 0.2297, 0.8979], ["H", "4e", 0.0968, 0.624, 0.5459], ["H", "4e", 0.1591, 0.7715, 0.7117], ["H", "4e", 0.2276, 0.0971, 0.8198], ["H", "4e", 0.2292, 0.6425, 0.5759], ["H", "4e", 0.3256, 0.1123, 0.079], ["H", "4e", 0.3279, 0.0837, 0.5916], ["H", "4e", 0.4182, 0.0986, 0.3455], ["H", "4e", 0.4224, 0.1119, 0.8522], ["H", "4e", 0.4796, 0.2456, 0.2196], ["N", "4e", 0.4171, 0.2465, 0.2778], ["Cl", "4e", 0.4035, 0.7441, 0.4263]], "relaxed_in": "r²SCAN+rVV10", "starting_structure": "a measured one from the Crystallography Open Database"}, "ground_state": {"method": "r²SCAN+rVV10", "program": "dft", "energy_above_hull_meV_per_atom": 97, "band_gap_eV": 4.97, "magnetic_order": "none"}, "notes_on_the_results": {"notes": ["Spin–orbit coupling doesn't change the gap in r²SCAN on this structure, and so is taken not to change HSE06's.", "The remaining notes are on the crystal's structure and ground state.", "Its volume ends 10% smaller than in the measured structure from which it began. The calculation leaves out thermal and zero-point expansion."]}, "run_times": {"this_property": ["HSE06 single point with band energies (76 atoms, 12 k-points, bands at 6 k-points): 33 s on 32 vCPUs (Intel Xeon).", "r²SCAN single point, 2 runs (76 atoms): 10 s (18 k-points) and 26 s (72 k-points) on 16 vCPUs (Intel Xeon).", "r²SCAN single point with band energies, 2 runs (76 atoms, 18 k-points): 9 s (bands at 5 k-points) and 18 s (bands at 43 k-points) on 16 vCPUs (Intel Xeon).", "r²SCAN+SOC single point with band energies (76 atoms, 18 k-points, with a search for the band edges over many further k-points): 35 s on 16 vCPUs (Intel Xeon).", "Together these used 44 vCPU-minutes.", "Of these, the runs added for a study of the band edges with spin–orbit coupling (methods run: r²SCAN, r²SCAN+SOC) used 26 vCPU-minutes.", "A calculation may also rest on runs that weren't added for it."]}}